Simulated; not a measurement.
{"formula": "Sr2YAlTe5", "space_group": "Cmc2_1", "property": "band gap", "method": {"name": "HSE06, without phonons or spin–orbit coupling, but for the values that name the coupling", "program": "dft", "known_error": "In our tests on 150 semiconductors to which it gave 1 to 4 eV, HSE06 missed the measured gap by 0.3 eV on average, and was up to about 1 eV too narrow in ionic ones."}, "notes": ["The change that spin–orbit coupling makes to the gap is from HSE06 made self-consistent with it.", "In our tests on 16 gaps under 4 eV, HSE06 with the coupling was 0.2 eV narrower than measured on average, and it can be 1 eV narrower in an ionic crystal.", "Coordinates of k are in the reciprocal axes of the conventional cell."], "values": {"band_gap_eV": 1.76, "gap_type": "indirect", "valence_top_at": "Γ", "conduction_bottom_at": "zone-boundary point k = (0, 1, 0)", "least_direct_gap_eV": 1.9, "least_direct_gap_at": "Γ", "band_gap_with_spin_orbit_eV": 1.5, "least_direct_gap_with_spin_orbit_eV": 1.63}, "structure": {"cell": {"a": 4.361, "b": 19.802, "c": 13.788}, "sites": [["Sr", "4a", 0, 0.1196, 0], ["Sr", "4a", 0, 0.1237, 0.3566], ["Y", "4a", 0, 0.2044, 0.6563], ["Al", "4a", 0, 0.4393, 0.255], ["Te", "4a", 0, 0.0429, 0.6451], ["Te", "4a", 0, 0.2945, 0.0046], ["Te", "4a", 0, 0.3124, 0.3172], ["Te", "4a", 0, 0.3554, 0.6767], ["Te", "4a", 0, 0.5014, 0.4177]], "relaxed_in": "r²SCAN+rVV10", "starting_structure": "a calculated one from the Alexandria database"}, "ground_state": {"method": "r²SCAN+rVV10", "program": "dft", "energy_above_hull_meV_per_atom": 9, "band_gap_eV": 1.42, "band_gap_with_spin_orbit_eV": 1.18, "magnetic_order": "none"}, "run_times": {"this_property": ["HSE06 single point with band energies (18 atoms, 24 k-points, bands at 2 k-points): 46 s on 32 vCPUs (AMD EPYC).", "HSE06 single point with band energies (18 atoms, 10 k-points, bands at 1 k-point): 29 s on 16 vCPUs (AMD EPYC).", "HSE06+SOC single point with band energies (18 atoms, 10 k-points, bands at 1 k-point): 1.9 min on 32 vCPUs (AMD EPYC).", "Together these used 93 vCPU-minutes."]}}